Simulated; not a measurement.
{"material": "amorphous Sn₇₈Zn₂₂ oxide", "family": "amorphous oxide semiconductors", "design": {"base": "Sn", "second": "Zn", "second_percent": 22, "third": null, "third_percent": 0, "fourth": null, "fourth_percent": 0}, "nominal_atomic_percent": {"O": 64.03, "Sn": 28.06, "Zn": 7.91}, "method": "One cell of this glass, which learned potentials quenched from the melt and DFT then relaxed. One cell's values scatter about the glass's. Springs kept the hot anions from pairing. So fast a quench leaves more disorder than a real glass has, and the composition may really crystallise or unmix. VASP then calculated the cells in r²SCAN+rVV10 at one k-point, without spin. A cell counts as relaxed if no force is over 0.15 eV/Å. A learned potential proposes how the ions follow a strain or a field, and directions in which it slides are pinned. That can leave one cell's modulus a fifth too high. The moduli are Voigt's averages, an upper bound. Neighbours are counted within 1.32 times the cation's usual distance to its three nearest anions, and their means are over the cations. The mean bond length averages each kind of bond's median. The formation energy is from the elements' crystals and molecules, whose runs had their own cutoff and k-meshes, with no correction. The electrons' responses are plain r²SCAN's. ε∞ is from our DFT code, by perturbation theory on a 3×3×3 mesh, with the cells as VASP had relaxed them. The ions' part of κ is VASP's, with Born charges from a finite field at one k-point. The spectrum is VASP's, of independent electrons on a 3×3×3 mesh, with the empty bands raised by HSE06's shift. Tauc's line is fitted where α is 30,000 to 200,000 per cm, and no gap is given where it ends well below the cells' lowest transitions. The index is at 633 nm, from our DFT code's ε∞, with that spectrum's dispersion.", "check_against_measurements": {"summary": "Against measurements on dense films and bulk glasses of oxides and oxynitrides, this method's mean error, and its root-mean-square error in a change, were: density 1% low and 5% (45 cases); Young's modulus 18% low and 21% (29 cases); index 1% high and 3% (34 cases); dielectric constant κ 3% low and 37% (76 cases); Tauc gap 13% low and 23% (31 cases, and 1 with no value). Over amorphous materials of all sorts, they were 1% high and 2% for 50 bond lengths, and 1% high and 13% for 53 coordination numbers. No formation energy or thermal conductivity was compared. Those cases had ε∞ from VASP's finite field at one k-point, so the index and κ with our DFT code's ε∞ haven't been compared with measurements.", "properties": {"density": {"bar": "met", "least_change_taken_as_resolved": "12%"}, "Young's modulus": {"bar": "missed, with an error in a change of 21% (23% among films), against a bar of 11% and 64% for predicting no change", "least_change_taken_as_resolved": "26%"}, "refractive index": {"bar": "missed, with an error in a change of 4.1% among films, against a bar of 3.5% and 19% for predicting no change", "least_change_taken_as_resolved": "7%"}, "dielectric constant κ": {"bar": "missed, with an error in a change of 37% (45% among films), against a bar of 15% and 90% for predicting no change", "least_change_taken_as_resolved": "57%"}, "mean bond length": {"bar": "missed, with an error in a change of 2.7% among films, against a bar of 2% and 22% for predicting no change", "least_change_taken_as_resolved": "4%"}, "mean coordination number": {"bar": "missed, with an error in a change of 13% (15% among films), against a bar of 10% and 69% for predicting no change", "least_change_taken_as_resolved": "17%"}}}, "atoms_in_the_cell": {"O": 64, "Sn": 28, "Zn": 8}, "density_g_per_cm3": 6.289, "youngs_modulus_gpa": 124.907, "mean_coordination": 5.556, "mean_bond_length_angstrom": 2.05, "formation_energy_ev_per_atom": -1.721, "static_dielectric_constant": 14.063, "refractive_index": 2.1, "bulk_modulus_gpa": 97.545, "shear_modulus_gpa": 48.542, "electronic_dielectric_constant": 4.191, "hse06_gap_between_levels_at_gamma_ev": 2.44, "failures": [], "structure_from_the_learned_potential": {"cubic_cell_side_angstrom": 10.901, "positions_angstrom": {"O": [[7.747, 3.336, 6.407], [4.104, 8.769, 5.718], [1.35, 7.931, 3.564], [3.669, 9.897, 3.428], [10.49, 6.201, 2.743], [3.214, 8.926, 8.668], [5.167, 7.419, 2.883], [9.309, 9.48, 8.075], [0.973, 6.686, 6.443], [1.357, 1.31, 7.786], [3.878, 6.435, 5.03], [1.519, 5.088, 4.35], [3.774, 6.438, 7.562], [9.754, 5.217, 5.457], [0.419, 10.814, 5.031], [2.994, 2.973, 3.816], [6.804, 6.374, 5.232], [6.473, 6.226, 7.804], [3.705, 0.416, 9.533], [6.142, 5.486, 1.373], [3.161, 0.704, 5.926], [4.453, 3.64, 0.888], [3.61, 3.431, 9.109], [0.42, 2.297, 4.157], [10.485, 2.747, 6.544], [8.345, 4.796, 0.143], [6.39, 10.034, 4.11], [9.719, 8.138, 5.185], [5.173, 4.432, 3.804], [0.495, 10.61, 9.931], [5.829, 0.58, 6.671], [8.225, 4.581, 3.168], [8.842, 10.226, 2.938], [5.968, 1.912, 10.381], [6.864, 7.778, 0.312], [4.885, 4.05, 6.57], [10.531, 2.864, 9.427], [0.146, 5.605, 0.389], [6.685, 10.556, 1.397], [10.84, 3.246, 1.686], [4.266, 8.953, 0.466], [2.871, 6.871, 1.709], [4.998, 6.394, 9.947], [0.696, 7.513, 9.308], [1.13, 5.002, 8.443], [6.81, 8.689, 6.539], [5.526, 1.571, 4.243], [8.143, 1.174, 8.532], [8.745, 1.785, 3.808], [1.827, 2.235, 10.549], [1.145, 9.372, 7.276], [10.392, 8.373, 0.906], [8.745, 9.932, 10.821], [9.005, 7.153, 9.572], [6.535, 10.084, 9.208], [6.628, 2.474, 2.108], [7.886, 7.572, 3.005], [2.159, 3.478, 6.495], [8.633, 10.66, 5.839], [0.428, 0.478, 1.722], [3.974, 1.172, 1.626], [6.502, 4.347, 9.464], [8.764, 1.78, 0.401], [9.073, 4.855, 8.218]], "Sn": [[3.451, 4.496, 5.12], [0.918, 7.186, 1.577], [6.573, 3.643, 0.471], [4.696, 10.667, 5.115], [10.8, 1.659, 0.234], [10.441, 5.733, 9.407], [4.83, 7.102, 0.906], [1.634, 3.094, 8.691], [10.291, 9.652, 6.318], [3.387, 7.949, 3.775], [3.888, 2.021, 10.698], [9.571, 4.757, 1.701], [9.072, 2.824, 7.926], [6.616, 5.879, 3.306], [10.359, 0.653, 3.396], [10.178, 8.971, 9.822], [2.084, 7.548, 7.783], [5.36, 7.302, 6.367], [7.435, 0.54, 10.45], [2.069, 10.591, 8.671], [7.194, 0.721, 3.154], [4.685, 2.741, 2.762], [8.153, 8.869, 1.53], [4.822, 4.904, 8.437], [1.457, 1.647, 5.732], [7.174, 6.333, 9.812], [0.076, 6.653, 4.641], [7.39, 10.423, 7.4]], "Zn": [[1.281, 3.609, 3.055], [7.976, 5.405, 6.527], [6.0, 2.459, 6.157], [7.798, 8.719, 4.708], [4.587, 10.269, 1.776], [9.085, 3.42, 4.797], [0.488, 4.608, 6.431], [4.773, 9.592, 9.652]]}}, "structure_relaxed_by_dft": {"cubic_cell_side_angstrom": 10.875, "positions_angstrom": {"O": [[7.724, 3.344, 6.392], [4.085, 8.758, 5.736], [1.355, 7.923, 3.541], [3.647, 9.888, 3.436], [10.452, 6.193, 2.729], [3.22, 8.897, 8.638], [5.139, 7.397, 2.883], [9.291, 9.458, 8.047], [0.982, 6.655, 6.417], [1.337, 1.316, 7.761], [3.866, 6.431, 5.043], [1.545, 5.104, 4.282], [3.76, 6.408, 7.559], [9.732, 5.214, 5.429], [0.429, 10.788, 5.009], [2.979, 2.937, 3.83], [6.773, 6.372, 5.219], [6.468, 6.217, 7.795], [3.701, 0.417, 9.499], [6.125, 5.465, 1.365], [3.125, 0.672, 5.957], [4.432, 3.636, 0.887], [3.606, 3.418, 9.086], [0.412, 2.308, 4.137], [10.444, 2.737, 6.52], [8.334, 4.791, 0.14], [6.368, 10.001, 4.111], [9.7, 8.121, 5.165], [5.139, 4.43, 3.784], [0.511, 10.587, 9.891], [5.814, 0.586, 6.667], [8.196, 4.558, 3.166], [8.832, 10.191, 2.933], [5.944, 1.906, 10.355], [6.851, 7.757, 0.313], [4.865, 4.038, 6.552], [10.504, 2.869, 9.396], [0.163, 5.573, 0.394], [6.665, 10.526, 1.399], [10.815, 3.219, 1.672], [4.239, 8.918, 0.468], [2.859, 6.811, 1.68], [4.98, 6.352, 9.928], [0.703, 7.496, 9.289], [1.154, 5.005, 8.454], [6.791, 8.674, 6.536], [5.503, 1.568, 4.244], [8.122, 1.174, 8.52], [8.724, 1.788, 3.777], [1.818, 2.237, 10.526], [1.144, 9.339, 7.239], [10.356, 8.338, 0.904], [8.744, 9.932, 10.8], [8.99, 7.146, 9.55], [6.526, 10.048, 9.192], [6.606, 2.461, 2.109], [7.868, 7.536, 2.986], [2.144, 3.493, 6.478], [8.617, 10.672, 5.826], [0.417, 0.454, 1.699], [3.95, 1.165, 1.625], [6.507, 4.316, 9.43], [8.734, 1.798, 0.4], [9.066, 4.861, 8.19]], "Sn": [[3.434, 4.494, 5.102], [0.921, 7.158, 1.565], [6.559, 3.627, 0.472], [4.677, 10.648, 5.124], [10.77, 1.643, 0.214], [10.421, 5.721, 9.399], [4.806, 7.069, 0.903], [1.634, 3.092, 8.666], [10.263, 9.638, 6.292], [3.38, 7.94, 3.792], [3.869, 2.013, 10.67], [9.548, 4.728, 1.707], [9.034, 2.827, 7.911], [6.598, 5.863, 3.296], [10.34, 0.655, 3.38], [10.16, 8.956, 9.792], [2.081, 7.522, 7.766], [5.344, 7.288, 6.376], [7.409, 0.538, 10.433], [2.082, 10.568, 8.61], [7.174, 0.711, 3.155], [4.661, 2.731, 2.755], [8.153, 8.842, 1.52], [4.817, 4.878, 8.42], [1.452, 1.661, 5.711], [7.164, 6.313, 9.793], [0.084, 6.64, 4.619], [7.377, 10.405, 7.387]], "Zn": [[1.291, 3.612, 3.022], [7.965, 5.414, 6.5], [5.989, 2.462, 6.131], [7.771, 8.668, 4.694], [4.578, 10.235, 1.779], [9.082, 3.404, 4.789], [0.458, 4.611, 6.447], [4.767, 9.559, 9.63]]}}, "run_times": ["melt and quench on the learned potential PET-MAD-S 1.6, 3 runs (100 atoms): 2,431 to 4,134 s each on 16 vCPUs (Intel Xeon).", "r²SCAN response to a field in our DFT code, 4 runs (100 atoms): 27 to 37 s each on one H100."]}